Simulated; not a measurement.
{"formula": "K2CuMnS4", "space_group": "Fddd", "property": "orbital make-up of the electronic states", "method": {"name": "r²SCAN, with Löwdin's projections of the states", "program": "our DFT code", "known_error": "In our tests on 61 crystals, our DFT code and VASP agreed within 0.05 eV on a centre and 1 point on a share nine times in ten, but another choice of orbitals often changes a share by 10 to 60% of itself, and typically moves a centre by 0.1 eV, or by 0.3 for an early metal's d and 0.7 for a metal's p."}, "notes": ["Our DFT code projects the states on free atoms' orbitals, made orthogonal by Löwdin's method, and our own script averages over energy, so counts and shares are approximate.", "A shell's centre is the mean energy of the middle 80% of its filled states, over all its element's atoms, and its marks are the means around their 10% and 90% points. Its count includes its share of the bonds, so a formally empty shell has one too.", "Energies are from the valence-band top, and states are counted down to −12 eV, or −17 for K 3p and S 3p. A shell may have gaps between its marks, so its centre is a mean and needn't be a level. Weight in a distant band can pull a mark far out, and the centre too.", "The shares of the highest filled and the lowest empty state are means over any states that are degenerate with them. Those within 0.3 eV can differ, since a flatter band nearby can outweigh that state.", "The rest of the states lies in shells that aren't named, such as most elements' outer s, or in no orbital, as between the atoms. Most metals' empty p shells aren't projected on, so their neighbours' counts and shares take in part of that weight.", "The remaining notes are on the crystal's structure and ground state.", "r²SCAN can choose the wrong magnetic order, or give one to a crystal that really has none."], "caution": "The crystal's structure or ground state is in some doubt; see the notes after the results.", "values": {"filled_shells": {"K 3p": {"electrons_per_atom": 6.0, "centre_eV": -13.65, "lower_mark_eV": -13.8, "upper_mark_eV": -13.3}, "Cu 3d": {"electrons_per_atom": 9.6, "centre_eV": -2.41, "lower_mark_eV": -3.9, "upper_mark_eV": -0.7}, "Mn 3d": {"electrons_per_atom": 5.4, "centre_eV": -3.15, "lower_mark_eV": -4.5, "upper_mark_eV": -0.9}, "S 3p": {"electrons_per_atom": 4.8, "centre_eV": -2.79, "lower_mark_eV": -4.4, "upper_mark_eV": -0.6}}, "shares_within_0.3_eV_of_the_valence_band_top_percent": {"S 3p": 62, "Cu 3d": 25, "Mn 3d": 10, "the rest": 3}, "shares_within_0.3_eV_of_the_conduction_band_bottom_percent": {"S 3p": 48, "Mn 3d": 36, "Cu 3d": 6, "the rest": 9}, "shares_of_the_highest_filled_state_percent": {"S 3p": 56, "Cu 3d": 21, "Mn 3d": 20, "the rest": 2}, "shares_of_the_lowest_empty_state_percent": {"S 3p": 45, "Mn 3d": 35, "Cu 3d": 7, "the rest": 13}, "other_spins_edge_below_the_valence_band_top_eV": 0.18, "other_spins_edge_above_the_conduction_band_bottom_eV": 1.0, "top_and_bottom_have_opposite_spins": false}, "structure": {"origin_choice": 2, "cell": {"a": 5.493, "b": 12.764, "c": 22.145}, "sites": [["K", "16g", 0.125, 0.125, 0.4441], ["Cu", "8a", 0.125, 0.125, 0.125], ["Mn", "8b", 0.125, 0.125, 0.625], ["S", "32h", 0.1035, 0.2791, 0.9298]], "relaxed_in": "r²SCAN", "starting_structure": "a calculated one from the Open Quantum Materials Database"}, "ground_state": {"method": "r²SCAN", "program": "our DFT code", "energy_above_hull_meV_per_atom": 17, "magnetic_order": "ferromagnetic"}, "notes_on_the_results": {"notes": ["The highest energy at which K 3p holds most of the states is −13.51 eV, with no empty range between that and the next filled states.", "The remaining notes are on the crystal's structure and ground state.", "Without a U, the gap in r²SCAN of a compound with moments on an open d shell can be several times too narrow."]}, "run_times": {"this_property": ["Our DFT code, r²SCAN single point with density of states (16 atoms, 6×6×6 k-mesh, 11×11×11 k-mesh for the density of states, spin-polarised): 2.9 min on 16 vCPUs (Intel Xeon)."]}}